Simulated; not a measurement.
{"formula": "Y8SnBi3Te4", "space_group": "R-3m", "property": "optical response and colour of a metal", "method": {"name": "r²SCAN+rVV10", "program": "dft", "known_error": "In our tests on 21 metals, its reflectance near 633 nm missed the measured one by 4 percentage points in the median, but by 19 to 28 in copper, TiN and AuAl₂, and in an earlier test by 38 in VN."}, "notes": ["The spectrum is that of independent particles, without local fields or spin–orbit coupling. The free electrons' damping isn't calculated, but taken as 0.1 eV. The transitions between bands are smeared by 0.1 eV, and their lifetimes, which would smooth peaks and dips, are left out.", "A reflectance is a flat surface's at normal incidence, and the colour is that of its mirror reflection in daylight. They and ε are means over polarisations. The film is free-standing and has that mean ε, and the sunlight is AM1.5G. The sphere is far smaller than the wavelength, and a value for a range is a mean over photon energy.", "The lowest plasmon is taken as the first energy at which ε₁ rises through zero with an ε₂ under 2, or under 5 if that zero is sharp. The strongest peak of energy loss can lie far higher. Over 8 eV ε₁ often grazes zero, so the plasmon can be many eV wide, and another zero could have counted. Its energy hasn't been tested against measurement."], "values": {"unscreened_plasma_energy_of_free_electrons_eV": 3.99, "polarisation_of_plasmon_and_onset": "none, as they are those of the mean ε", "lowest_plasmon_eV": 15.34, "interband_onset_eV": null, "reflectance_percent": {"450 nm": 34, "550 nm": 35, "633 nm": 33, "650 nm": 33}, "permittivity_at_633_nm": {"ε1": 8.4, "ε2": 8.1}, "interband_ε2": {"0.5 eV": 0.98, "0.75 eV": 0.5, "1 eV": 1.5, "1.25 eV": 3.5, "1.5 eV": 5.1, "2 eV": 8.2, "3 eV": 9.1, "5 eV": 9.0}, "colour_CIELAB": {"L*": 66, "a*": -2, "b*": 0, "C*": 2}, "sunlight_absorbed_by_an_opaque_piece_percent": 62, "daylight_through_a_10_nm_film_percent": 41, "width_of_hyperbolic_range_eV": 0.0, "absorption_of_a_small_sphere_in_water_um2_per_um3": {"400 to 700 nm": 13, "700 to 1350 nm": 11}, "mean_interband_ε2_from_800_to_2500_nm": 2.2}, "structure": {"cell": {"a": 8.801, "c": 21.472}, "sites": [["Y", "6c", 0, 0, 0.2514], ["Y", "18h", 0.1633, 0.8367, 0.0805], ["Sn", "3a", 0, 0, 0], ["Bi", "9e", 0.5, 0, 0], ["Te", "3b", 0, 0, 0.5], ["Te", "9d", 0.5, 0, 0.5]], "relaxed_in": "r²SCAN+rVV10", "starting_structure": "a calculated one from the Alexandria database"}, "ground_state": {"method": "r²SCAN+rVV10", "program": "dft", "energy_above_hull_meV_per_atom": 7, "magnetic_order": "none"}, "notes_on_the_results": {"notes": ["The mean ε₁ first rises through zero at 1.07 eV, but with an ε₂ of 3.4 that is too damped to count as a plasmon. With such a loss a zero counts only if its width is under a fifth of its energy, and this one's width is 0.24 eV, which depends on the assumed damping. The lowest zero that is sharp, or has little loss, is the plasmon at 15.34 eV. By axis, the lowest plasmons are: none under 8 eV (a zero at 1.05 eV is too damped) across c and 1.09 eV along c.", "Up to 8 eV, the mean ε₂ of the transitions between bands has a local peak of 10 at 4.3 eV. It is already over 1 at 0.3 eV, the lowest energy that is looked at, so no onset is given. But it falls under 1 higher up. Counting only energies below 5 eV, it stays there longest from 0.50 eV, and that stretch ends at 0.94 eV. A clear window, in which it stays under 1 just above the plasmon, is looked for only where the plasmon lies under 5 eV.", "Between 0.5 and 5 eV, a small sphere of it in water absorbs with its most prominent peak at 0.97 eV, where its cross-section for each volume is 33 μm² per μm³ and ε is −4.3 + 2.4i for the polarisation that absorbs most. By 5 eV that cross-section has risen further, to 49. The sphere's plasmon needs ε₁ near −3.5 and a small ε₂.", "From 5.39 eV to 5.73 eV, ε₁ is negative for one polarisation and positive for another. But to count as hyperbolic it has to be larger in size than ε₂ in both, and no such range is 0.05 eV wide. Within that stretch it comes nearest at 5.55 eV, where ε is −0.91 + 8.8i across c and 0.84 + 8.1i along c."]}, "run_times": {"this_property": ["r²SCAN+rVV10 single point with independent-particle optics (16 atoms, 5×5×5 k-mesh, 276 bands, k·p interpolation between the k-points): 56 s on 16 vCPUs (AMD EPYC)."]}}